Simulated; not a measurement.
{"step": "CH2CHCCH* → CHCHCCH* + H*", "face": "tetragonal MoSi₂(110)", "about": "Part of a network of reactions for the thermal atomic layer deposition of MoSi2 on itself. The slab was cut from the crystal at rev-vdW-DF2's lattice (a = 3.215, c = 7.867 Å), and is 6.8 Å thick, with its lowest 50% of atoms held and Mo and Si outermost. In rev-vdW-DF2 its surface energy is 8% above that of the lowest face that was tried, (112), at chemical potentials midway between those of the film's equilibria with its two neighbouring solids. In rev-vdW-DF2's tests of this slab with Cl, CO and an adatom, a finer k-mesh than the energies' moved an energy of adsorption by up to 0.005 eV (0.2%), a wider cell (where the site was the same) by 0.007 eV (0.3%), and more held layers by 0.04 eV (2.1%), where the percentages are of those energies' mean size. The film is taken to be this form of the crystal, though it may grow in another, or be amorphous.", "method": "Plane-wave PAW DFT in our DFT code. rev-vdW-DF2 made the structures and vibrations, from starts that learned potentials proposed, and r²SCAN+rVV10, optB88-vdW and RPBE are single points on those structures. optB88-vdW is close kin to rev-vdW-DF2, so their agreement shows little, and RPBE has no dispersion, so it binds large fragments too weakly. A star marks what is adsorbed. Each fragment is alone in its cell on a clean face, where a film that grows is crowded and rough. Energies are electronic, with no zero-point energy unless they say so. The slab is Mo28Si56, with its lowest 42 atoms held, in a cell of 1.25 nm² by 22.5 Å, with a dipole correction. Its k-mesh is 2×2 shifted for structures and 3×3 for energies, which are extrapolated from a Gaussian smearing of 0.2 eV. Each energy had a search for lower electronic states. rev-vdW-DF2's also tested for a magnet, and the other methods have spin only where it found one. Wavenumbers are with the slab held still, so by the reduced mass the stretch of a bond to one of its atoms is too low, by up to about half where that atom is much the lighter. Reactants and products are each at their lowest found, and apart, from runs that aren't among those timed here. Free molecules and solids were relaxed in rev-vdW-DF2 too, in cells and meshes of their own, and each method has one cutoff for them and the slab. Atoms count as bonded within 1.22 times the sum of their covalent radii plus 0.1 Å, and hollows of different stacking aren't told apart.", "search": "The learned potential PET-MAD began 18 scans and 40 guesses with the bonds half made, and refined the lowest, which it also tried at 24 other places. Another learned potential climbed from 32 copies of the lowest tops. DFT tried 2 of the lowest paths, and a lower one may exist. Moves between sites and conformers are taken to be faster than the step. One calculator jumped between all these structures, which is the likely cause of any warning on its trajectory's energy.", "known_errors": ["Against 15 barriers of small molecules on Ru, Rh, Ir and NiAl, derived from measurements (three are those of functionals that match molecular beams, one of them RPBE), the mean absolute error was 0.41 eV (46% of the mean size) in rev-vdW-DF2, 0.50 (55%) in r²SCAN+rVV10, 0.35 (39%) in optB88-vdW and 0.16 (18%) in RPBE. On average rev-vdW-DF2 put the 7 from the gas 0.56 eV (77%) too low, the 5 splittings on the surface 0.29 eV (31%) too low and the 3 recombinations 0.28 eV (22%) too high. In rev-vdW-DF2, 29 differences between them of over 0.2 eV (0.87 on average) were 58% off, and 86% had the right sign. So rev-vdW-DF2 missed our pass mark (0.2 eV and 25%, with differences under 50% off and 85% right in sign). RPBE met it. Trends between faces are barely tested. No measured case had a halogen, a precursor or a large ligand, or was on Mo or a silicide.", "A random 162 steps were searched again on PET-MAD alone, about three times as hard and from another seed. In rev-vdW-DF2 its top was over 0.1 eV lower (about 14% of a typical barrier) in 24, and that much higher in 11. Only 10 of the lower ones were converged saddles that lead to the products, and those were at most 0.5 eV lower.", "As a test of the program alone, VASP made r²SCAN+rVV10 single points on the same structures for 1099 steps of smaller fragments without spin. Its barriers differed from our DFT code's by a mean 0.004 eV (0.6% of their mean size), and by at most 0.03."], "outcome": "The top is a saddle that was converged on DFT's forces, with a negative curvature along its mode. DFT relaxations from its two sides gave the structures before and after it. Those could stop at 0.05 eV/Å, so either may be a shelf and no true minimum.", "top_above_the_reactants_eV": {"rev-vdW-DF2": 0.62, "r²SCAN+rVV10": 0.69, "optB88-vdW": 0.67, "RPBE": 0.68, "range": "0.07 eV, 11% of their mean size (0.07 eV without RPBE)"}, "top_above_the_free_molecule_eV": {"rev-vdW-DF2": -2.8, "r²SCAN+rVV10": -2.95, "optB88-vdW": -2.6, "RPBE": -1.47, "range": "1.48 eV, 60% of their mean size (0.35 eV without RPBE)", "signs": "agree"}, "reaction_energy_eV": {"rev-vdW-DF2": 0.16, "r²SCAN+rVV10": 0.18, "optB88-vdW": 0.17, "RPBE": 0.28, "range": "0.12 eV, 61% of their mean size (0.02 eV without RPBE)", "signs": "agree"}, "rates": {"about": "By transition-state theory, at kT/h over the highest in free energy of the top and the two sides, with no tunnelling, diffusion or count of equivalent paths. Where two fragments meet, a constant is per site, and is to be multiplied by both coverages. The adsorbate's atoms vibrate harmonically on a rigid slab, with imaginary modes and those under 50 cm⁻¹ raised to that, which understates the entropy of what is loosely bound.", "°C": [200, 300, 400], "forward": {"rev-vdW-DF2_zero_point_change_to_the_top_eV": -0.19, "rev-vdW-DF2_prefactor_over_the_top_at_300_°C_per_s": "1.3e+13", "log10_rate_constant_per_s": {"rev-vdW-DF2": [8.5, 9.4, 10.0], "r²SCAN+rVV10": [7.7, 8.7, 9.5], "optB88-vdW": [8.0, 9.0, 9.7], "RPBE": [7.9, 8.9, 9.6], "range": [0.8, 0.7, 0.5], "range_without_RPBE": [0.8, 0.7, 0.5]}}, "backward": {"rev-vdW-DF2_zero_point_change_to_the_top_eV": 0.0, "rev-vdW-DF2_prefactor_over_the_top_at_300_°C_per_s": "7.0e+12", "log10_rate_constant_per_s": {"rev-vdW-DF2": [7.8, 8.7, 9.4], "r²SCAN+rVV10": [7.3, 8.3, 9.0], "optB88-vdW": [7.5, 8.5, 9.1], "RPBE": [8.5, 9.3, 9.8], "range": [1.2, 1.0, 0.8], "range_without_RPBE": [0.5, 0.4, 0.4]}}, "from_the_gas": {"about": "Of an ideal gas that is trapped at every collision, and then either leaves or takes this step, on 15 sites a nm².", "collisions_per_site_and_s_at_10_Pa": [11000.0, 10000.0, 9400.0], "log10_chance_per_collision": {"rev-vdW-DF2": [0.0, 0.0, 0.0], "r²SCAN+rVV10": [0.0, 0.0, 0.0], "optB88-vdW": [0.0, 0.0, 0.0], "RPBE": [0.0, 0.0, 0.0], "range": [0.0, 0.0, 0.0], "range_without_RPBE": [0.0, 0.0, 0.0]}}}, "in_rev-vdW-DF2": {"apart": {"CH2CHCCH*": "C to 1 Mo and 1 Si (×2); C to 1 Mo (×2)", "CHCHCCH*": "C to 1 Mo and 1 Si (×2); C to 1 Mo and 2 Si; C to 1 Mo", "H*": "H to 1 Mo"}, "along_the_path": {"before": {"eV_against_the_top_on_the_structures_mesh": -0.46, "parting_C6–H7_Å": 1.15, "bonded": "C to 1 Mo and 1 Si (×3); H to 1 Mo"}, "top": {"eV_against_the_top_on_the_structures_mesh": 0.0, "parting_C6–H7_Å": 1.68, "bonded": "C to 1 Mo and 1 Si (×3); H to 1 Mo"}, "after": {"eV_against_the_top_on_the_structures_mesh": -0.25, "parting_C6–H7_Å": 2.72, "bonded": "C to 1 Mo and 1 Si (×3); H to 1 Mo and 1 Si"}}, "at_the_top": {"bonds_to_the_slab_Å": {"C1–Si(s)": [1.88], "C1–Mo(s)": [2.27], "C3–Si(s)": [1.88], "C3–Mo(s)": [2.31], "C6–Si(s)": [2.05], "C6–Mo(s)": [2.34], "H7–Mo(s)": [1.77]}, "own_bonds_Å": {"C1–H2": 1.1, "C1–C3": 1.42, "C3–C4": 1.43, "C4–H5": 1.1, "C4–C6": 1.41, "C6–H8": 1.09}, "bader_charge_e": -2.38, "bader_charges_e": {"C1": -0.87, "H2": 0.04, "C3": -0.82, "C4": -0.05, "H5": 0.04, "C6": -0.61, "H7": -0.15, "H8": 0.04}, "work_function_eV": {"clean": 4.45, "with_it": 4.22}, "d_band_centre_of_the_bonded_atoms_when_clean_eV": -0.11, "largest_move_of_a_slab_atom_Å": 0.27, "wavenumbers_cm-1": "812i 191 245 296 349 385 443 475 498 625 659 707 796 928 1012 1071 1145 1231 1284 1398 1692 3015 3016 3058", "structure_Å": "C1 0.00 0.00 1.56; H2 -0.46 0.49 2.43; C3 1.38 -0.33 1.46; C4 2.52 0.02 2.25; H5 2.39 0.56 3.20; C6 3.82 -0.27 1.79; H7 4.38 -1.85 1.70; H8 4.63 0.05 2.44; Si(s) -0.98 -0.82 0.17; Mo(s) 0.88 1.34 -0.05; Si(s) 1.74 -1.40 -0.04; Si(s) 3.55 0.87 0.10; Mo(s) 4.29 -1.64 -0.06"}}, "notes": ["No barrier was sought between the gas and its adsorbed state."], "run_times": ["a search for a fragment's poses with the learned potential PET-MAD (92 atoms): 611 s on 16 vCPUs (AMD EPYC).", "a search for a step's saddles with the learned potential PET-MAD (92 atoms): 1,263 s on 16 vCPUs (AMD EPYC).", "rev-vdW-DF2 search for a saddle and its ends in our DFT code, with the learned potential PET-MAD choosing the steps (92 atoms): 664 s on 16 vCPUs (AMD EPYC).", "rev-vdW-DF2 relaxation of a slab in our DFT code (84 atoms): 23 s on 16 vCPUs (AMD EPYC).", "rev-vdW-DF2 single point on a slab in our DFT code, with a search for lower electronic states, 3 runs (84 to 92 atoms): 35 to 667 s each on 16 vCPUs (AMD EPYC, Intel Xeon).", "r²SCAN+rVV10 single point on a slab in our DFT code, with a search for lower electronic states, 2 runs (84 to 92 atoms): 251 to 585 s each on 16 vCPUs (Intel Xeon).", "optB88-vdW single point on a slab in our DFT code, with a search for lower electronic states, 2 runs (84 to 92 atoms): 63 to 66 s each on 16 vCPUs (AMD EPYC, Intel Xeon).", "RPBE single point on a slab in our DFT code, with a search for lower electronic states, 2 runs (84 to 92 atoms): 43 to 101 s each on 16 vCPUs (Intel Xeon).", "searches for saddles and their ends with a learned potential, and not DFT (92 atoms): 23 s on one shared H100.", "rev-vdW-DF2 force constants of an adsorbate by finite differences in our DFT code, 2 runs (92 atoms): 282 to 611 s each on 16 vCPUs (AMD EPYC, Intel Xeon)."]}